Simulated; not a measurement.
{"formula": "CdZn4O5", "space_group": "I-4m2", "property": "point defect", "of": {"defect": "O vacancy", "site": ["O", "4f", 0, 0.5, 0.0615]}, "method": {"name": "r²SCAN supercell at one k-point, searched from several starting structures in PBEsol, relaxed in VASP, given its energies by single points in our DFT code, corrected for its size, and set against HSE06's band edges", "program": "VASP 6.6.1 for the supercells' structures, with our DFT code for their energies, our DFT code for the band edges and the permittivity, and pydefect 0.10.1 for the correction", "known_error": "Seven anion vacancies' levels were 0.6 eV from measured ones on average; formation energies were 0.5 eV off for Schottky and Frenkel pairs, nearly all in halides, and a like calculation of neutral oxygen vacancies was 0.8 eV off. All those tests but the oxygen vacancies' had VASP's energies for the supercells, and not our DFT code's. The cells weren't relaxed again in our DFT code, which would usually change the energies only slightly."}, "notes": ["The remaining notes are on the crystal's structure and ground state.", "The gap of an oxide of Zn, Cd, In or tetravalent Sn in r²SCAN is often half the real one."], "caution": "Some of these results are doubtful; see the notes after them.", "values": {"host_band_gap_eV": 1.89, "stable_charges": [2, 1, 0], "further_charges_may_be_stable": true, "transition_levels": [{"charges": "+2/+1", "above_valence_band_eV": null, "below_conduction_band_eV": null}, {"charges": "+1/0", "above_valence_band_eV": null, "below_conduction_band_eV": null}], "formation_energy_with_fermi_level_at_valence_band_top_eV": {"+2": -1.77, "+1": null, "0": 0.5}, "formation_energy_with_fermi_level_in_mid_gap_eV": 0.11, "growth_for_these_energies": {"favours_the_defect": "most", "chemical_potentials_from_elements_at_0_K_eV": {"O": -2.51}, "in_equilibrium_with": ["the phases into which the crystal would decompose, in its place", "elemental Cd", "solid CdO from the Materials Project"]}, "opposite_growth": {"chemical_potentials_from_elements_at_0_K_eV": {"O": -1.1}, "in_equilibrium_with": ["the phases into which the crystal would decompose, in its place", "O₂ gas at 1000 K and 1 bar"], "adds_to_formation_energy_eV": 1.41}, "unpaired_electrons": {"+2": 0, "+1": 1, "0": 0}}, "structure": {"cell": {"a": 3.276, "c": 23.46}, "sites": [["Cd", "2a", 0, 0, 0], ["Zn", "4e", 0, 0, 0.2028], ["Zn", "4e", 0, 0, 0.3914], ["O", "2c", 0, 0.5, 0.25], ["O", "4f", 0, 0.5, 0.0615], ["O", "4f", 0, 0.5, 0.6557]], "relaxed_in": "r²SCAN", "starting_structure": "a calculated one, made by putting other elements into a structure from the Materials Project or the Crystallography Open Database and relaxing it with the learned potential PET-OMat"}, "ground_state": {"method": "r²SCAN", "program": "our DFT code", "energy_above_hull_meV_per_atom": 38, "magnetic_order": "none"}, "notes_on_the_results": {"notes": ["Charges from +2 to 0 were calculated, in a supercell of 90 atoms whose images lie 9.8 Å apart. There, at one mean-value k-point, away from Γ, VASP relaxed eight defect structures with PBEsol, and then, with r²SCAN, the best at each charge that the defect held. A relaxation stops, often at its first step in the second functional, once it is predicted to gain under 4 meV more in the first or 8 meV in the second, and that gain is counted. One that runs out of steps may have up to 50 meV left. The size correction (after Kumagai and Oba) uses a static permittivity of 10.1 to 10.4 by axis. Of three sites it is on the one that is lowest at a charge of +2, by 0.01 and 0.05 eV in PBEsol. Its other charges were started only there, and on another site its levels may differ.", "Aligned by the mean electrostatic potential, HSE06's valence-band top lies 0.86 eV below r²SCAN's, and its conduction-band bottom 0.31 eV above r²SCAN's, whose gap is 0.72 eV with the supercell's settings. Unless it is said below, a deep level stays put while those edges move, so its depth changes by that edge's shift.", "The formation energies and levels are from single points in our DFT code with r²SCAN, at the same k-point, on the structures that VASP relaxed: the perfect cell's and the defect's at charges of +2, +1 and 0. The elements' energies are our DFT code's too, as the chemical potentials are. The structures, the spins, the orbitals that decide which states count and the relaxation that follows a capture are VASP's. So are r²SCAN's own gap and band edges above.", "It isn't clear whether one of its orbitals shifts with a band edge from r²SCAN to HSE06, which leaves its donor level and its level (+2/+1) unsettled.", "At a charge of +2, its 2 nearest Zn (at first 1.97 Å away) move about 0.45 Å outwards, and its 2 nearest Cd (at first 2.18 Å away) move about 0.25 Å outwards. At a charge of +1, with one unpaired electron and 56% of the atoms' spin on two Cd and six O, its 2 nearest Zn (at first 1.97 Å away) move about 0.25 Å outwards, and its 2 nearest Cd (at first 2.18 Å away) move about 0.2 Å inwards. At a charge of 0, its 2 nearest Zn (at first 1.97 Å away) move about 0.05 Å inwards, and its 2 nearest Cd (at first 2.18 Å away) move about 0.35 Å inwards.", "These energies put the crystal 38 meV per atom above its competing phases of other formulas, so it is taken as level with them, which narrows the chemical potentials' range or fixes them.", "No figures are given for its capture of a hole at a charge of +1, since the runs don't settle how much energy the atoms then give to phonons.", "No run was made at a negative charge, since the search stops where PBEsol shows no level of the defect's own for more electrons, so such a state isn't ruled out. Not every starting structure settled in the search for a distortion that traps an electron at a charge of +2, so a lower state at a charge of +1 may have been missed.", "These numbers aren't settled, and are only for information. With the Fermi level at the valence-band top, the formation energy came out at −0.64 eV at a charge of +1. Counted from the valence-band top, the runs put the level (+2/+1) at 1.13 eV and the level (+1/0) at 1.15 eV.", "O₂ is taken as no richer than at 1000 K and 1 bar, and all else is at 0 K. With the Fermi level less than 0.89 eV above the valence-band top its energy is below zero, so it would form until it had pushed the Fermi level back."]}, "run_times": {"this_property": ["Our DFT code, r²SCAN single point (10 atoms, 81 k-points): 4 s on 4 vCPUs (Intel Xeon 6975P-C).", "Our DFT code, HSE06 single point (10 atoms, 144 k-points): 15 min on 16 vCPUs (AMD EPYC).", "Our DFT code, r²SCAN single point with band energies (10 atoms, 243 k-points, bands at 4 k-points): 8 s on 4 vCPUs (AMD EPYC 9R45).", "Our DFT code, r²SCAN DFPT Γ-point phonons, permittivity and Born charges with their ground state (10 atoms, 288 k-points, 1,944-point k-mesh for the density and further k-points of its own for the field's response): 9.3 min on 4 vCPUs (Intel Xeon 6975P-C).", "pydefect, finite-size charge corrections, 10 runs: 2 to 3 s each on 4 vCPUs, summing to 25 s.", "Our DFT code, r²SCAN single point, 4 runs (1 k-point): from 31 s (89 atoms) to 75 s (89 atoms, spin-polarised, charged cell) on 4 vCPUs (Intel Xeon), summing to 3.0 min.", "Its runs, timed or not, include those on the perfect crystal, and any on an element, but not those behind its hull of competing phases."]}}